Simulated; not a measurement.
{"title": "the first reaction of F₂ near the Si–Ge back bond of (*Ge)SiF₃, on Si(100)-(2×1), with one F on each dimer atom (after 2 F₂)", "sort": "an etchant's first reaction at a bond", "process": "chemical etching, by neutral molecules or atoms in a vacuum, with no ions, light or solvent", "equation": "the surface + F₂(g) → F (on a further Si42 and a further Si50) + F (on a further Si52), with the surface's Si42–Si50 parted", "notation": "A star marks an atom that is bound to the rest of the solid, a dot a dangling bond, and (g) one molecule or atom in the gas.", "surface": "Si(100)-(2×1), with one F on each dimer atom. Ge took the place of two of the Si atoms that bind the reacting atom to the solid. The surface had already been through (*Ge)₂(*SiF)SiF + F₂(g) → (*Ge)₂SiF₂ + *SiF₂. Then came (*Ge)₂SiF₂ + F₂(g) → (*Ge)SiF₃ + *GeF. Each earlier step gave the lowest such product that a search found, whatever its barrier.", "molecules": ["F₂, fluorine"], "method": {"slab": "The slab was cut from the bulk crystal, with 7 atomic layers and an H-capped back. The lowest 2 layers and their H are held. For this record DFT relaxed all but the 32 held atoms of the slab's 84 (Ge₂Si₅₄H₁₆F₁₂), in a periodic cell of 10.87 by 10.87 Å at 90° (1.18 nm²) that is 27.5 Å high.", "dft": "Plane-wave PAW DFT, with a cutoff of 570 eV (around which the plane waves fade out), a 2×2 mesh of k-points shifted from Γ by 0.5 and 0.5 of a step, Gaussian smearing of 0.01 eV and a dipole correction. Each gas is one molecule in a box, at the same cutoff. Structures were converged on r²SCAN+rVV10's own forces, to 0.03 eV/Å unless a doubt says otherwise, by our optimiser, in which a learned potential only chooses the next point. Each energy is then a single point with a search for lower electronic states, magnetic ones included. The values in HSE06-D3(BJ), rev-vdW-DF2 and RPBE are such single points on r²SCAN+rVV10's structures, and not those methods' own minima or saddles. RPBE has no dispersion term, so can put a state that dispersion binds, as it does a large adsorbed molecule, far too high.", "search": "Paths were searched with the potential PET-MAD (PET-MAD-S 1.6, learned from r²SCAN without spin), with D3(BJ) added. From 3 choices of reacting atoms it relaxed 112 poses with the bonds half made, tried to climb from 17 of them to saddles, and drove the bonds from 10 other starts, and found 9 paths, repeats included. The choices were of these sorts: end on; side on. 3 of the lowest paths were then tried in DFT. The record gives one that runs downhill from the gas if there is one, and otherwise the lowest, preferring those without side reactions. Each saddle has a negative curvature in DFT, and was followed down on both sides. A lower path, or another reaction altogether, may exist. Any barrier between the gas and the path's start wasn't searched for in DFT. Beside those counts, a second search from 40 new starts, with another learned potential, offered DFT no further path. Paths that begin after some other reaction were refused.", "zero_point_terms": "They are harmonic, from the vibrations of 9 atoms at and around the reacting bonds, with all the others held.", "warnings": "The optimiser's points go through the program's interface for dynamics, which can warn of a trajectory's energy whenever the search jumps to an unrelated structure. A real change of electronic state at a given structure shows against its single point, and is then listed as a doubt."}, "known_errors": ["Where 17 saddles from the same search were set against experiments, mostly for small molecules on silicon and metals, r²SCAN+rVV10's energy from the gas was off by 0.38 eV on average (70% of their mean size), and too low in 16. Against seven measured activation energies of eliminations from silanes, halodisilanes and germanes in the gas, r²SCAN+rVV10 with zero-point terms was off by 0.18 eV on average (8%), and missed our mark on the changes between like reactions (0.28 eV off, or about 100% of their mean size). On those molecules ωB97M-V (7%) and CCSD(T) (5%) met our marks. The highest step of one atom's removal didn't predict the measured activation energies of eight whole etches of Si and SiO₂, and missed our mark. Three of those, all by halogens or their atoms, had a stage for which no path to a stable product was found, and the other five were off by 0.8 eV on average (about 80%).", "In a random 44 steps with a whole barrier, a harder search from another seed moved that by a mean 0.04 eV (3%), and lowered no highest saddle by over 0.05 eV, but in two it found only a barrier 0.3 or 0.5 eV (5 or 48%) higher. Of eight with a partial or stray path, it lowered one by 1.05 eV (75% of those barriers' mean). Of 11 with no barrier, it gave a saddle in one. ", "Energies are electronic ones, extrapolated to no smearing, with no zero-point, thermal or entropy terms and no spin–orbit coupling. They hold for this slab and coverage, and the slab's size wasn't varied for this case.", "A surface that earlier steps prepared may not be in its lowest form. ", "Only this bond was searched, so the etchant may react more easily at another. "], "doubts": ["Some of these results are doubtful; see the notes after them."], "reacting_bonds": {"mechanism_searched": "A search for the cleavage of just this bond found no path from the whole etchant and surface. So this one asked only for one F–F bond's parting beside it, and the equation tells what followed.", "how_the_search_began": "end on", "bonds_to_break": ["F85–F86"], "pairs_that_the_search_drew_together": ["Ge41–F85"]}, "outcome": "One saddle was found on the path.", "values": [{"quantity": "barrier", "definition": "The energy of the saddle less that of the path's start.", "eV": {"r²SCAN+rVV10": 0.05, "HSE06-D3(BJ)": 0.11, "rev-vdW-DF2": 0.07, "RPBE": 0.2}, "agreement": "The slab's 3 methods with dispersion span 0.06 eV.", "zero_point_term_to_add_eV": {"r²SCAN+rVV10": -0.01}}, {"quantity": "saddle's energy from the gas", "definition": "The energy of the saddle less that of the reactants apart. It's negative where the saddle lies below the gas's level.", "eV": {"r²SCAN+rVV10": -0.13, "HSE06-D3(BJ)": 0.06, "rev-vdW-DF2": -0.03, "RPBE": 0.34}, "agreement": "The slab's 3 methods with dispersion disagree on the sign, and span 0.19 eV, or 146% of r²SCAN+rVV10's value. RPBE, without dispersion, has the opposite sign to r²SCAN+rVV10.", "zero_point_term_to_add_eV": {"r²SCAN+rVV10": 0.02}}, {"quantity": "reverse barrier", "definition": "The energy of the saddle less that of the path's end.", "eV": {"r²SCAN+rVV10": 5.7, "HSE06-D3(BJ)": 5.53, "rev-vdW-DF2": 5.47, "RPBE": 5.08}, "agreement": "The slab's 3 methods with dispersion span 0.23 eV, or 4% of r²SCAN+rVV10's value.", "zero_point_term_to_add_eV": {"r²SCAN+rVV10": -0.04}}, {"quantity": "largest rise", "definition": "Each method's own largest rise from one state to a later one, between the reactants and the products, among the states that it calculated. In r²SCAN+rVV10 it's from the path's start to the saddle.", "eV": {"r²SCAN+rVV10": 0.05, "HSE06-D3(BJ)": 0.11, "rev-vdW-DF2": 0.07, "RPBE": 0.34}, "agreement": "The slab's 3 methods with dispersion span 0.06 eV.", "zero_point_term_to_add_eV": {"r²SCAN+rVV10": -0.01}}, {"quantity": "adsorption energy", "definition": "The energy of the path's start less that of the reactants apart. It's negative where the gas binds, before it reacts. Only places near the reacting sites were searched.", "eV": {"r²SCAN+rVV10": -0.18, "HSE06-D3(BJ)": -0.05, "rev-vdW-DF2": -0.11, "RPBE": 0.14}, "agreement": "The slab's 3 methods with dispersion agree on the sign, and span 0.13 eV, or 72% of r²SCAN+rVV10's value. RPBE, without dispersion, has the opposite sign to r²SCAN+rVV10.", "zero_point_term_to_add_eV": {"r²SCAN+rVV10": 0.02}}, {"quantity": "reaction energy", "definition": "The energy of the path's end less that of the reactants apart. It's negative where the step releases energy. The product is the minimum in which this path ends, and may not be the lowest.", "eV": {"r²SCAN+rVV10": -5.83, "HSE06-D3(BJ)": -5.47, "rev-vdW-DF2": -5.51, "RPBE": -4.74}, "agreement": "The slab's 3 methods with dispersion agree on the sign, and span 0.36 eV, or 6% of r²SCAN+rVV10's value. RPBE, without dispersion, has the same sign as r²SCAN+rVV10.", "zero_point_term_to_add_eV": {"r²SCAN+rVV10": 0.05}}], "rate_constants": {"about": "log₁₀ of rates in s⁻¹ over one saddle at one site, by harmonic transition-state theory. Each takes its method's energies, and r²SCAN+rVV10's quantum vibrations of the atoms that the zero-point terms cover, with those under 50 cm⁻¹ raised to that. The spread is that of the methods with dispersion. It isn't the whole error, since tunnelling, other paths, anharmonic motion and the other atoms' entropy are left out. None is given where a barrier is too low for the theory, or from a molecule that the method binds by under 3kT. They haven't been checked against measurements, and aren't rates of growth or etching.", "tables": [{"of": "From the gas over the saddle. It's for a free site and an ideal gas at 1 Torr, and holds while adsorbed molecules mostly desorb again. None is given where they would mostly fill the site.", "rates": [{"celsius": 25, "log10_per_second": {"r²SCAN+rVV10": 4.7, "HSE06-D3(BJ)": 1.5, "rev-vdW-DF2": 3.0, "RPBE": -3.2}, "spread_in_decades": 3.2}, {"celsius": 250, "log10_per_second": {"r²SCAN+rVV10": 4.0, "HSE06-D3(BJ)": 2.2, "rev-vdW-DF2": 3.1, "RPBE": -0.4}, "spread_in_decades": 1.8}, {"celsius": 600, "log10_per_second": {"r²SCAN+rVV10": 3.9, "HSE06-D3(BJ)": 2.8, "rev-vdW-DF2": 3.3, "RPBE": 1.2}, "spread_in_decades": 1.1}]}, {"of": "From the path's start over the saddle. The molecule can desorb instead, so this doesn't rank gases by how readily they react.", "rates": [{"celsius": 25, "log10_per_second": {"r²SCAN+rVV10": 11.3, "HSE06-D3(BJ)": null, "rev-vdW-DF2": 10.9, "RPBE": null}}, {"celsius": 250, "log10_per_second": {"r²SCAN+rVV10": 11.6, "HSE06-D3(BJ)": null, "rev-vdW-DF2": null, "RPBE": null}}]}, {"of": "Backwards from the path's end over the saddle.", "rates": [{"celsius": 25, "log10_per_second": {"r²SCAN+rVV10": -82.1, "HSE06-D3(BJ)": -79.2, "rev-vdW-DF2": -78.3, "RPBE": -71.6}, "spread_in_decades": 3.8}, {"celsius": 250, "log10_per_second": {"r²SCAN+rVV10": -40.7, "HSE06-D3(BJ)": -39.1, "rev-vdW-DF2": -38.5, "RPBE": -34.7}, "spread_in_decades": 2.2}, {"celsius": 600, "log10_per_second": {"r²SCAN+rVV10": -18.7, "HSE06-D3(BJ)": -17.7, "rev-vdW-DF2": -17.4, "RPBE": -15.1}, "spread_in_decades": 1.3}]}]}, "notes": ["In the potential, 5 of the 9 paths that were found reached the product with no saddle."], "states": {"about": "All of these are r²SCAN+rVV10's, unless a key names another method. An atom's number is its place in the cell, and a bonded neighbour is any atom within about 1.3 times the sum of the covalent radii, which at a saddle can be a mere contact. Energies count from the surface before the step, with any arriving gas far away. An imaginary wavenumber is from DFT's curvature along a direction that the optimiser's model gave, so its size is a lower limit. Bader's charges are left out where their basins were doubtful, and on a slab with covalent bonds between like atoms, where their signs can mislead. Löwdin's are on another scale, and are too positive by the electrons that their orbitals miss, as their mean shows. A slab's gap and edges are those of the whole thin slab at its k-points, surface states and underside included, so they aren't the material's own. Those points omit Γ, so they can overstate even the slab's gap, and serve only to compare states. Where a molecule has no bound empty level, its LUMO is a state of its box. The dipole is the whole cell's, and is positive where its positive end is on top.", "in_order": [{"state": "the surface before the step", "is": "a minimum", "bonded_neighbours_Å": {"Ge41": "Si49 2.37, Si50 2.39, Si34 2.39, Si37 2.40"}, "loewdin_charges_e": {"Ge41": -0.21, "mean of all atoms": 0.04}, "gap_eV": {"r²SCAN+rVV10": 1.63, "HSE06-D3(BJ)": 2.08}, "band_edges_from_the_vacuum_eV": {"r²SCAN+rVV10": {"highest_filled": -6.9, "lowest_empty": -5.27}, "HSE06-D3(BJ)": {"highest_filled": -7.29, "lowest_empty": -5.21}}, "dipole_e_Å": -1.1}, {"state": "the arriving gas", "is": "a molecule of F₂", "lengths_Å": {"F85–F86": 1.4}, "bonded_neighbours_Å": {"F85": "F86 1.40", "F86": "F85 1.40"}, "loewdin_charges_e": {"F85": 0.02, "F86": 0.02, "mean of all atoms": 0.02}, "homo_lumo_gap_eV": {"r²SCAN+rVV10": 4.73, "HSE06-D3(BJ)": 7.19}}, {"state": "the path's start", "is": "a minimum", "energy_eV": -0.18, "lengths_Å": {"F85–F86": 1.4, "Ge41–F85": 5.07}, "bonded_neighbours_Å": {"Ge41": "Si49 2.37, Si50 2.38, Si34 2.39, Si37 2.40", "F85": "F86 1.40", "F86": "F85 1.40"}, "loewdin_charges_e": {"Ge41": -0.21, "F85": 0.02, "F86": 0.02, "mean of all atoms": 0.04}, "gap_eV": {"r²SCAN+rVV10": 1.39, "HSE06-D3(BJ)": 2.08}, "dipole_e_Å": -1.1}, {"state": "the saddle", "is": "a saddle", "energy_eV": -0.13, "lengths_Å": {"F85–F86": 1.41, "Ge41–F85": 4.6}, "imaginary_wavenumber_per_cm": 50, "bonded_neighbours_Å": {"Ge41": "Si49 2.37, Si50 2.38, Si34 2.39, Si37 2.40", "F85": "F86 1.41", "F86": "F85 1.41"}, "loewdin_charges_e": {"Ge41": -0.21, "F85": 0.0, "F86": 0.03, "mean of all atoms": 0.04}, "gap_eV": {"r²SCAN+rVV10": 0.86, "HSE06-D3(BJ)": 2.07}, "dipole_e_Å": -1.08}, {"state": "the path's end", "is": "a minimum", "energy_eV": -5.83, "lengths_Å": {"F85–F86": 2.97, "Ge41–F85": 3.29}, "bonded_neighbours_Å": {"Ge41": "Si50 2.37, Si37 2.39, Si34 2.40, Si49 2.40", "F85": "Si50 1.74, Si42 1.84", "F86": "Si52 1.62"}, "loewdin_charges_e": {"Ge41": -0.26, "F85": -0.38, "F86": -0.48, "mean of all atoms": 0.05}, "gap_eV": {"r²SCAN+rVV10": 0.99, "HSE06-D3(BJ)": 1.42}, "dipole_e_Å": -1.23, "other_bonds_since_the_reactants": "Si42–F85, Si50–F85 and Si52–F86 formed, and Si42–Si50 parted"}]}, "structures": {"about": "Positions in Å of the reacting groups and the atoms that hold them, with the vacuum along +z. The minima and saddles are r²SCAN+rVV10's. The slab is periodic in its plane, so two bonded atoms may be printed a cell apart.", "the path's start": "Si34 2.73 8.23 12.43; Si37 5.35 5.39 12.34; Ge41 4.14 6.87 13.79; Si42 6.89 9.51 13.73; Si49 2.76 6.47 15.67; Si50 6.04 7.72 14.95; Si52 5.50 2.67 15.01; F85 5.31 10.39 17.25; F86 5.06 11.67 17.76", "the saddle": "Si34 2.74 8.24 12.43; Si37 5.34 5.40 12.33; Ge41 4.14 6.86 13.79; Si42 6.88 9.50 13.76; Si49 2.77 6.49 15.68; Si50 6.05 7.68 14.96; Si52 5.53 2.69 15.01; F85 5.25 10.46 16.43; F86 5.09 11.36 17.49", "the path's end": "Si34 2.76 8.24 12.44; Si37 5.37 5.30 12.38; Ge41 4.10 6.76 13.77; Si42 7.01 9.75 13.58; Si49 2.64 6.27 15.61; Si50 5.89 7.25 15.23; Si52 5.83 2.58 15.48; F85 6.21 8.95 15.03; F86 6.11 11.86 15.60"}, "notes_on_the_results": {"doubts": ["By the path's end, Si42–Si50 parted too. The search didn't ask for that, and the energies include it.", "In the path's end F84 bridges Ge48 and Si49, which the equation doesn't show.", "At the saddle none of the step's own bonds is clearly forming or breaking: each is either well beyond a bond's length or little changed by the unstable mode, in which F85 moves most. So it's either a very loose saddle or that of another motion on the way, such as a group's turning. Values that rest on it are this path's, and a better path may lie lower."]}, "run_times": ["r²SCAN+rVV10 relaxation, with the learned potential PET-MAD choosing the steps, 14 runs (80 to 86 atoms): 56 to 256 s each on 16 vCPUs (AMD EPYC, Intel Xeon).", "r²SCAN+rVV10 single point, with a search for lower electronic states, 17 runs (80 to 86 atoms): 54 to 194 s each on 16 vCPUs (AMD EPYC, Intel Xeon).", "search for the lowest product with the learned potential PET-MAD and D3(BJ), 3 runs (82 to 86 atoms): 164 to 450 s each on 16 vCPUs (AMD EPYC).", "r²SCAN+rVV10 relaxation of a molecule in the DFT code, with the learned potential PET-MAD choosing the steps, 3 runs (2 to 5 atoms): 16 to 25 s each on 8 vCPUs (AMD EPYC).", "r²SCAN+rVV10 single point of a molecule in the DFT code, with a search for lower electronic states, 3 runs (2 to 5 atoms): 18 to 20 s each on 8 vCPUs (AMD EPYC).", "relaxations with the learned potential PET-MAD and D3(BJ) (84 atoms): 238 s on 8 vCPUs (AMD EPYC).", "search for the step's paths with the learned potential PET-MAD and D3(BJ), 2 runs (86 atoms): 2,132 to 4,944 s each on 16 vCPUs (AMD EPYC).", "starts for a second search with the learned potential PET-MAD and D3(BJ), 2 runs (86 atoms): 254 to 331 s each on 8 vCPUs (AMD EPYC).", "searches for saddles and their ends with a learned potential, and not DFT, 2 runs (86 atoms): 123 to 180 s each on one shared H100.", "first guesses at the step's saddles with the learned potential PET-MAD and D3(BJ) (86 atoms): 196 s on 16 vCPUs (Intel Xeon).", "relaxations with a learned potential, and not DFT (81 atoms): 24 s on one shared H100.", "checks of the proposed structures with the learned potential PET-MAD and D3(BJ) (86 atoms): 23 s on 8 vCPUs (Intel Xeon).", "rev-vdW-DF2 single point of a molecule in the DFT code, with a search for lower electronic states, 2 runs (2 to 5 atoms): 8 to 17 s each on 8 vCPUs (AMD EPYC).", "RPBE single point of a molecule in the DFT code, with a search for lower electronic states, 2 runs (2 to 5 atoms): 5 to 10 s each on 8 vCPUs (AMD EPYC).", "HSE06-D3(BJ) single point of a molecule in the DFT code, with a search for lower electronic states, 2 runs (2 to 5 atoms): 14 to 16 s each on 8 vCPUs (AMD EPYC).", "ωB97M-V single point of a molecule in the DFT code, with a search for lower electronic states, 2 runs (2 to 5 atoms): 33 to 40 s each on 8 vCPUs (AMD EPYC).", "rev-vdW-DF2 single point, with a search for lower electronic states, 3 runs (81 to 84 atoms): 35 to 113 s each on 16 vCPUs (AMD EPYC, Intel Xeon).", "RPBE single point, with a search for lower electronic states, 3 runs (81 to 84 atoms): 42 to 59 s each on 16 vCPUs (AMD EPYC, Intel Xeon).", "HSE06-D3(BJ) single point, with a search for lower electronic states, 3 runs (81 to 84 atoms): 14 to 15 s each on one H200.", "ωB97M-V single point, with a search for lower electronic states, 2 runs (81 to 84 atoms): 32 to 37 s each on one H200.", "r²SCAN+rVV10 force constants by finite differences in the DFT code, 6 runs (81 to 86 atoms): 535 to 1,067 s each on 16 vCPUs (AMD EPYC 9755, Intel Xeon 6975P-C).", "r²SCAN+rVV10 force constants by finite differences in the DFT code, 2 runs (2 to 5 atoms): 20 to 86 s each on 8 vCPUs (AMD EPYC).", "r²SCAN+rVV10 search for saddles and their ends in the DFT code, with the learned potential PET-MAD choosing the steps (86 atoms): 2,319 s on 16 vCPUs (Intel Xeon).", "rev-vdW-DF2 single points on 3 structures in the DFT code, with a search for lower electronic states (86 atoms): 227 s on 16 vCPUs (AMD EPYC).", "RPBE single points on 3 structures in the DFT code, with a search for lower electronic states (86 atoms): 173 s on 16 vCPUs (AMD EPYC).", "HSE06-D3(BJ) single points on 3 structures in the DFT code, with a search for lower electronic states (86 atoms): 42 s on one H200.", "search for open lines to the bond with the learned potential PET-MAD and D3(BJ) (86 atoms): 719 s on 16 vCPUs (AMD EPYC)."]}